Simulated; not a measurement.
{"formula": "ZnInGaO4", "space_group": "R3m", "property": "a dopant's or impurity's charge states, levels and formation energy", "of": {"defect": "Ba on In's site"}, "series": ["Guests on In's site in ZnInGaO4 (R3m)", "Ba on In's site in different crystals"], "results": {"r²SCAN": {"method": {"name": "r²SCAN supercell at one k-point, searched from several starting structures in PBEsol, corrected for its size, and set against HSE06's band edges, with the energies of the states that are stable or nearly so from a larger supercell of 175 atoms", "program": "VASP 6.6.1 for the supercells and the alignment of the band edges, and our DFT code for the host's permittivities, gap in HSE06 and competing phases, with our own scripts for the search, the relaxations and the size correction", "known_error": "As it's run here, 23 levels of single acceptors were 0.20 eV from measured ones on average, or 48% of their mean depth, and mostly too deep. It gave no value for 1 more, which may be the harder ones. The tests of the method as it's run here weren't blind: the calculation, and our rules for which values count, were refined after results on those cases had been seen, though nothing was fitted to them. With earlier builds and no larger supercell, a blind test missed our pass mark on 15 acceptors, whose depths were 0.20 eV from measured ones on average (75% of the mean depth), and mostly too large. Localised holes have come out as much as 0.8 eV too deep, which for Zn in Ga₂O₃ was 108% of the measured depth. Formation energies were checked only for 8 interstitial 3d metals in Si, and were 0.43 eV (16%) from measured ones on average, and mostly too low.", "formation_energies": "They are VASP's, all raised by 0.01 eV, which is our DFT code's difference from it on single points at a charge of −1, each with its own elements. That is because VASP's PAW files here are lighter. At a charge of +1 the shifted energy still lies about 0.12 eV above our DFT code's."}, "values": {"host_band_gap_in_HSE06_eV": 3.03, "stable_charges": [1, 0, -1], "transition_levels": [{"charges": "+1/0", "rests_on": "the carrier's orbital in the distorted cell without it, which avoids self-interaction", "above_valence_band_eV": 0.59, "below_conduction_band_eV": 2.44}, {"charges": "0/-1", "rests_on": "the carrier's orbital in the distorted cell without it, which avoids self-interaction", "above_valence_band_eV": 0.74, "below_conduction_band_eV": 2.29}], "formation_energy_with_fermi_level_at_valence_band_top_eV": {"+1": 3.27, "0": 3.86, "-1": 4.6}, "formation_energy_with_fermi_level_in_mid_gap_eV": 3.09, "growth_for_these_energies": {"favours_the_defect": "most", "chemical_potentials_from_elements_at_0_K_eV": {"Ba": -5.24, "In": -2.98}, "in_equilibrium_with": ["the phases into which the crystal would decompose, in its place", "O₂ gas at 1000 K and 1 bar", "solid ZnO from the Materials Project", "solid In₂O₃ from the Materials Project", "solid ZnGa₂O₄ from the Materials Project", "solid BaGa₂O₄ (structure by analogy)"]}, "unpaired_electrons": {"+1": 0, "0": 1, "-1": 0}, "capture_of_a_carrier": {"charge_before": 0, "captures": "electron", "zero_phonon_line_eV": 2.28, "relaxation_energy_eV": 0.69, "classical_barrier_to_nonradiative_capture_eV": 0.93, "emission_peak_if_radiative_eV": 1.6, "emission_width_at_300_K_eV": 0.49}, "further_charges_may_be_stable": true}, "bader_charges": {"method": "Bader's partition of r²SCAN's density in our DFT code, on VASP's structures and spins, in units of e. They are usually much smaller than formal charges.", "by_the_cell's_charge": {"+1": {"guest": 1.54, "atom_that_it_replaces": 1.96, "nearest_neighbours": [{"element": "O", "count": 6, "mean_charge": -1.22, "in_the_perfect_crystal": -1.31}]}, "−1": {"guest": 1.51, "atom_that_it_replaces": 1.96, "nearest_neighbours": [{"element": "O", "count": 7, "mean_charge": -1.33, "in_the_perfect_crystal": -1.31}]}}}, "second_code": {"method": "Our DFT code repeated the stable states in r²SCAN as single points on VASP's structures and spins, with its own PAW files and its own energies of the elements. It then searched each for a lower electronic state, with the spin free and the atoms held. The structures, the band edges, any change in a larger supercell and any hydrogen-like estimate are taken from the first calculation, so those aren't checked. For a localised carrier only the closed shell at its structure was repeated, since its energy is taken from that.", "levels_above_valence_band": {"(+1/0)": {"VASP_eV": 0.59, "dft_eV": 0.69, "difference_as_percent_of_the_gap": 3.4}, "(0/−1)": {"VASP_eV": 0.74, "dft_eV": 0.76, "difference_as_percent_of_the_gap": 0.5}}, "formation_energy_from_the_elements_in_mid_gap": {"VASP_eV": 0.82, "dft_eV": 0.83, "difference_as_percent": 1.5}, "search_by_charge": {"+1": "It found no state more than 0.05 eV lower.", "−1": "It found no state more than 0.05 eV lower."}}}, "HSE06": {"method": {"name": "HSE06 supercell at one k-point, with the atoms relaxed from where r²SCAN left them after a search in PBEsol, and corrected for its size, with r²SCAN's changes of energy in a larger supercell of 175 atoms", "program": "Our DFT code, after the semilocal runs in VASP 6.6.1, with our own scripts for the search, the relaxations and the size correction", "known_error": "As it's run here, 22 levels of single acceptors were 0.12 eV from measured ones on average, or 29% of their mean depth. It gave no value for 2 more, which may be the harder ones. The tests of the method as it's run here weren't blind: the calculation, and our rules for which values count, were refined after results on those cases had been seen, though nothing was fitted to them. It usually binds a localised hole less deeply than the study in r²SCAN does."}, "values": {"host_band_gap_eV": 3.06, "stable_charges": [1, -1], "transition_levels": [{"charges": "+1/-1", "above_valence_band_eV": 0.82, "below_conduction_band_eV": 2.24}], "further_charges_may_be_stable": true}}, "DD-RSH-CAM": {"method": {"name": "DD-RSH-CAM supercell at one k-point, with the atoms relaxed from where r²SCAN left them after a search in PBEsol, and corrected for its size, with r²SCAN's changes of energy in a larger supercell of 175 atoms", "program": "Our DFT code, after the semilocal runs in VASP 6.6.1, with our own scripts for the search, the relaxations and the size correction", "known_error": "As it's run here, 20 levels of single acceptors were 0.53 eV from measured ones on average, or 122% of their mean depth, and mostly too deep. We count that as a miss. It gave no value for 4 more, which may be the harder ones. The tests of the method as it's run here weren't blind: the calculation, and our rules for which values count, were refined after results on those cases had been seen, though nothing was fitted to them. Localised holes have come out over 1 eV too deep, which for Li in MgO is over 150% of the measured depth."}, "values": {"host_band_gap_eV": 4.49, "stable_charges": [1, -1], "transition_levels": [{"charges": "+1/-1", "above_valence_band_eV": 1.94, "below_conduction_band_eV": 2.54}], "further_charges_may_be_stable": true}}}, "formation_energy_from_the_elements_in_mid_gap": {"about": "The guest comes from its element at 0 K, and any atom that it replaces returns to its own, so no compound limits their chemical potentials. The Fermi level is in the middle of HSE06's gap, and each method has its own lowest charge there. The elements have r²SCAN's structures and magnetic orders in each method, but for weak moments and moves worth under 0.05 eV, and any change that r²SCAN found in a larger supercell is added in each. Unless it's noted otherwise, the r²SCAN and rev-vdW-DF2 values are VASP's, shifted by our DFT code's difference from it on single points in r²SCAN. The HSE06 value comes from the same code and supercells as its levels, with no dispersion forces. The rev-vdW-DF2 value comes from single points in VASP on r²SCAN's structures and spins, at each charge within 0.5 eV of the lowest in r²SCAN. HSE06's and rev-vdW-DF2's formation energies haven't been checked against measurements.", "r²SCAN": {"program": "VASP, shifted towards our DFT code", "charge": -1, "energy_eV": 0.83}, "HSE06": {"program": "our DFT code", "charge": -1, "energy_eV": 0.77, "by_charge_with_fermi_level_at_valence_band_top_eV": {"+1": 0.67, "−1": 2.3}}, "rev-vdW-DF2": {"program": "VASP, shifted towards our DFT code", "charge": -1, "energy_eV": 0.56}, "agreement": {"on_the_sign": "they agree", "spread_eV": 0.27, "spread_as_percent_of_the_mean_size": 37}}, "explaining_quantities": {"about": "These are for the first supercell, and the charges that came out stable, except those whose energy is only an estimate. Each functional relaxes from the last one's structure, and stops once it's predicted to gain under 8 meV more (16 in r²SCAN, after its first step), so distances may be a few hundredths of an Å off its own minimum, or still the last one's. One k-point can split bonds that should be equal, by as much as 6% for a soft centre in a narrow gap, and so a splitting of that size doesn't show a real distortion. A guest's move off its site may be false too. Orbitals are Kohn–Sham ones at the supercell's one k-point, which misses the band edges, and count from that functional's own valence-band top with no correction for the cell's charge, so they aren't transition levels. The nearest atoms needn't all be bonded.", "host_band_edges_on_r²SCAN's_structure_with_the_mean_potentials_aligned": {"r²SCAN": {"valence_band_top_eV": 0.0, "conduction_band_bottom_eV": 1.76}, "HSE06": {"valence_band_top_eV": -0.96, "conduction_band_bottom_eV": 2.07}}, "host_static_permittivity_in_r²SCAN_principal_values": [9.4, 9.4, 13.0], "r²SCAN": {"moments_and_shares": "within VASP's atomic spheres", "nearest_atoms_of_the_replaced_atom_Å": {"O": [2.18, 2.19, 2.19, 2.19, 2.19, 2.19]}, "by_charge": {"+1": {"nearest_atoms_Å": {"O": [2.47, 2.47, 2.58, 2.59, 2.63, 2.65, 3.06]}, "guest_off_its_site_Å": 0.51, "largest_move_of_a_host_atom_Å": 1.15, "the_cell's_moment_μB": 0, "highest_filled_orbital": {"eV": -0.04, "percent_on_the_guest": 2}, "lowest_empty_orbital": {"eV": 2.8, "percent_on_the_guest": 1}}, "0": {"nearest_atoms_Å": {"O": [2.42, 2.49, 2.49, 2.52, 2.59, 2.59]}, "guest_off_its_site_Å": 0.42, "largest_move_of_a_host_atom_Å": 0.45, "percent_of_the_trapped_carrier_on_the_guest": 9}, "-1": {"nearest_atoms_Å": {"O": [2.49, 2.49, 2.49, 2.61, 2.62, 2.63, 3.02]}, "guest_off_its_site_Å": 0.48, "largest_move_of_a_host_atom_Å": 0.49, "the_cell's_moment_μB": 0, "highest_filled_orbital": {"eV": -0.02, "percent_on_the_guest": 4}, "lowest_empty_orbital": {"eV": 2.93, "percent_on_the_guest": 0}}}}, "HSE06": {"moments_and_shares": "Hirshfeld's and Voronoi's, in our DFT code", "nearest_atoms_of_the_replaced_atom_Å": {"O": [2.18, 2.18, 2.18, 2.18, 2.19, 2.19]}, "by_charge": {"+1": {"nearest_atoms_Å": {"O": [2.47, 2.56, 2.58, 2.65, 2.66]}, "guest_off_its_site_Å": 0.48, "largest_move_of_a_host_atom_Å": 1.17, "the_cell's_moment_μB": 0, "highest_filled_orbital": {"eV": 0.08, "percent_on_the_guest": 4}, "lowest_empty_orbital": {"eV": 4.13, "percent_on_the_guest": 1}}, "-1": {"nearest_atoms_Å": {"O": [2.46, 2.46, 2.47, 2.58, 2.59, 2.6]}, "guest_off_its_site_Å": 0.41, "largest_move_of_a_host_atom_Å": 0.45, "the_cell's_moment_μB": 0, "highest_filled_orbital": {"eV": 0.15, "percent_on_the_guest": 6}, "lowest_empty_orbital": {"eV": 4.25, "percent_on_the_guest": 1}}}}, "DD-RSH-CAM": {"moments_and_shares": "Hirshfeld's and Voronoi's, in our DFT code", "nearest_atoms_of_the_replaced_atom_Å": {"O": [2.18, 2.18, 2.18, 2.18, 2.19, 2.19]}, "by_charge": {"+1": {"nearest_atoms_Å": {"O": [2.46, 2.56, 2.58, 2.64, 2.68]}, "guest_off_its_site_Å": 0.45, "largest_move_of_a_host_atom_Å": 1.18, "the_cell's_moment_μB": 0, "highest_filled_orbital": {"eV": 0.21, "percent_on_the_guest": 5}, "lowest_empty_orbital": {"eV": 5.62, "percent_on_the_guest": 1}}, "-1": {"nearest_atoms_Å": {"O": [2.47, 2.47, 2.48, 2.57, 2.59, 2.59]}, "guest_off_its_site_Å": 0.33, "largest_move_of_a_host_atom_Å": 0.44, "the_cell's_moment_μB": 0, "highest_filled_orbital": {"eV": 0.29, "percent_on_the_guest": 7}, "lowest_empty_orbital": {"eV": 5.74, "percent_on_the_guest": 1}}}}}, "structure": {"host": {"relaxed_in": "r²SCAN", "relaxed_by": "our DFT code", "cell": {"a": 3.311, "c": 25.765}, "sites": [["Zn", "3a", 0, 0, 0], ["In", "3a", 0, 0, 0.2157], ["Ga", "3a", 0, 0, 0.4317], ["O", "3a", 0, 0, 0.0977], ["O", "3a", 0, 0, 0.3553], ["O", "3a", 0, 0, 0.5074], ["O", "3a", 0, 0, 0.9235]], "starting_structure": "a calculated one from the Materials Project"}, "defect_in_r²SCAN": {"supercell_vectors_Å": [[-4.966, -8.601, 0.0], [4.966, -8.601, 0.0], [-1.655, -4.779, 8.588]], "the_16_nearest_atoms_from_the_guest_by_charge_Å": {"+1": [["O", -1.99, 1.31, 0.66], ["O", 1.96, 1.31, 0.76], ["O", -1.82, -0.89, -1.59], ["O", 1.87, -0.85, -1.58], ["O", 0.74, -2.16, 1.31], ["O", 0.05, 2.17, -1.52], ["O", -0.07, 0.27, 3.04], ["Zn", -0.34, -1.63, 2.87], ["In", 1.81, -2.74, -0.58], ["Zn", 1.7, 1.19, 2.65], ["In", 3.34, 0.2, -0.41], ["In", -1.8, -2.78, -0.69], ["Zn", -1.8, 1.25, 2.59], ["In", -3.36, 0.21, -0.53], ["O", 0.0, 0.14, -3.44], ["In", 1.62, 3.06, -0.35]], "0": [["O", -1.98, 1.15, 0.79], ["O", 0.05, -2.36, 0.79], ["O", 2.07, 1.14, 0.79], ["O", 1.78, -1.02, -1.46], ["O", -1.77, -1.1, -1.54], ["O", 0.07, 2.09, -1.54], ["O", 0.04, -0.02, 3.07], ["In", -1.61, -2.93, -0.42], ["Zn", -1.66, 0.96, 2.77], ["In", 1.73, 2.86, -0.42], ["In", -3.33, -0.06, -0.55], ["Zn", 0.04, -2.03, 2.7], ["O", 0.03, -0.01, -3.38], ["Zn", 1.78, 0.98, 2.7], ["In", -1.62, 2.92, -0.54], ["In", 1.71, -2.91, -0.41]], "-1": [["O", 0.0, -2.37, 0.74], ["O", -2.06, 1.19, 0.73], ["O", 2.06, 1.19, 0.74], ["O", 1.82, -1.05, -1.56], ["O", -1.81, -1.06, -1.57], ["O", 0.02, 2.1, -1.57], ["O", -0.01, 0.01, 3.02], ["Zn", -1.74, 1.01, 2.64], ["Zn", -0.01, -2.0, 2.65], ["Zn", 1.73, 1.02, 2.65], ["In", 1.66, -2.89, -0.49], ["In", -1.66, -2.9, -0.48], ["In", -3.34, 0.01, -0.5], ["In", 3.34, 0.01, -0.49], ["In", -1.68, 2.89, -0.5], ["In", 1.68, 2.9, -0.48]]}}}, "notes": {"on all the methods": ["Charges from +1 to −1 were calculated, in a supercell of 63 atoms whose images lie 9.9 Å apart. There, at one mean-value k-point, away from Γ, VASP relaxed 35 defect structures with PBEsol, and then, with r²SCAN, the best at each charge that the defect held. A relaxation stops, often at its first step in the second functional, once it is predicted to gain under 4 meV more in the first or 8 meV in the second (16 after its first step), and that gain is counted. One that runs out of steps may have up to 50 meV left. The size correction (after Kumagai and Oba) uses a static permittivity of 9.4 to 13.0 by axis. Of the structures in PBEsol, 4 began from random distortions, at a charge of −1. Where PBEsol left other forms near the best there, the lowest few were relaxed in r²SCAN too. Last, at +1, 13 in PBEsol began with two of the host's O atoms joined, which led to a lower state at a charge of +1. That stage, with its finds carried to nearby charges, lowered the first supercell's own state by 1.37 eV at +1.", "The search didn't go past a charge of +1, at which two O are bonded to each other. Such a state can often take a further hole, so a higher charge may be stable.", "This Ba has no valence electron left to give once the defect's charge is −1, so at +1 the further holes are on the host's atoms.", "Only the nearest neighbours are listed, so longer bonds may be left out.", "Every value leaves out spin–orbit coupling, which in r²SCAN narrows the host's gap by 0.02 eV (1%).", "The host was relaxed with its symmetry kept. On a coarser k-mesh that both codes took, VASP's gap with the supercell's PAW files differs from our DFT code's in HSE06 by −0.051 eV (−1.7%), and in DD-RSH-CAM by −0.065 eV (−1.5%). The conduction-band bottom is set by our DFT code's gap, so depths below it from VASP's cells would change by as much against VASP's own.", "DD-RSH-CAM's share of exact exchange comes from the electronic permittivity in r²SCAN, and wasn't made self-consistent. Fitted to the screening in the random-phase approximation on r²SCAN's bands, its inverse range is 1.45 Å⁻¹.", "The search can still miss a lower structure. In 91 settled defects of a random sample, twelve further random starting structures at each charge that they held lowered the least energy at some Fermi level by over 0.1 eV in 11, in r²SCAN's first supercell. The median of those falls was 0.4 eV (17% of the gap), and the largest 1.9 eV. Counting unstable charges too, 27 of 424 states fell by over 0.1 eV. This record's values include no such further random structures.", "To scale any error here, 0.1 eV is 3.3% of this crystal's gap in HSE06. The tests and other runs of ours that the methods' notes cite mostly used earlier builds of the programs."], "on r²SCAN": ["Aligned by the mean electrostatic potential, HSE06's valence-band top lies 0.96 eV below r²SCAN's, and its conduction-band bottom 0.32 eV above r²SCAN's, whose gap is 1.76 eV with the supercell's settings. Unless it is said below, a deep level stays put while those edges move, so its depth changes by that edge's shift.", "With r²SCAN, VASP also relaxed the states that are stable or nearly so in a larger supercell, of 175 atoms whose images lie 12.8 Å apart, and corrected them likewise. That changed their energies by −0.17 eV at +1, +0.19 eV at 0 with the hole trapped and −0.20 eV at −1. The results include those changes, while the structures are the first cell's. Any other charge takes the change of the nearest one that was repeated without a trapped carrier. Counting from the valence-band top, the first cell alone gave (+1/0) unsettled at 0.23 eV; (0/−1) at 1.14 eV. A still larger cell might move (+1/0), (0/−1) and the formation energy by up to as much again, either way.", "At the level (0/−1) the hole is localised on a single O (one with 1 Ba, 2 In and 1 Zn neighbours), though it is at the point of spreading. Its energy is taken from the orbital that it empties, in the distorted cell with that orbital filled, since r²SCAN would spread it out, and moves with the valence-band top from r²SCAN to HSE06.", "At a charge of −1, it has 7 O at 2.49 to 3.02 Å, where In had 6 O at 2.19 Å, and lies 0.5 Å off the site. At a charge of +1, it has 6 O at 2.47 to 2.65 Å, where In had 6 O at 2.19 Å, and lies 0.5 Å off the site, and one O atom has moved 1.1 Å away from the defect's site, and two O have formed a bond of 1.53 Å. At a charge of 0 the defect has the localised hole. 59% of its orbital is on one O, with 9% on one Ba and 9% on another O, up to 4.9 Å away. The first O's bond to Zn, of 1.94 Å, lengthens by 0.08 Å, its 2 bonds to In, of 2.13 Å, lengthen by 0.12 Å, and its bond to Ba, of 2.49 Å, shortens by 0.07 Å.", "These energies put the crystal 22 meV per atom above its competing phases of other formulas, which is within the functional's error, so it is taken as level with them, which narrows the chemical potentials' range or fixes them.", "At a charge of 0 the defect can capture an electron from the conduction-band bottom, which frees 2.28 eV. The atoms then move, by 2.5 amu^½ Å in mass-weighted distance, and give 0.69 eV to phonons, so the emission peaks at 1.60 eV. That relaxation includes its change of −0.07 eV from the first supercell to the larger one in r²SCAN, since that cell changed the two charges' energies unequally. Of the first supercell's 0.76 eV, 0.36 eV is the correction for the cell's size, mostly for the ions' polarisation beyond it. The motion and its forces are only those within the cell. By the forces that set off that motion, the phonons' mean energy is 43 meV, and so the Huang–Rhys factor is 16. That makes the band 0.40 eV wide at half its height in the cold, and 0.49 eV at 300 K. The two states' parabolas cross 0.93 eV up, which is the classical barrier to capture without light. Any error in HSE06's gap passes into these energies. Stiff modes rule the phonons' mean energy, so the Huang–Rhys factor is a lower bound. In our tests of an earlier version of this method in GaN, emission peaks were 0.15 to 0.9 eV too low, or 4 to 26% of its gap.", "By this method a hole also traps itself in the perfect crystal, by perhaps 0.25 eV, so no more than the rest of its depth binds it to the defect.", "O₂ is taken as no richer than at 1000 K and 1 bar, and all else is at 0 K.", "The supercell's shape and volume were held, and the strain around this Ba reaches its images, so the formation energies may be too high or too low.", "The charge 0 is stable by only 0.08 eV, which is within this method's error, so it may not be stable at all. HSE06 often makes so wide a gap too narrow, by a few tenths of an eV or, in the widest, by over 2 eV, so levels may lie further from one edge or both than is given, and one just inside the true gap may be missed. The edges' error also passes into the formation energies of charged states, and of those with a shallow or localised carrier.", "The chemical potentials rest on energies at 0 K in r²SCAN, by our DFT code, of the elements, the host and any competing phases, each relaxed within its symmetry and searched for lower magnetic states in small cells. Those phases were picked from lists of known and predicted crystals by earlier calculations and learned potentials' estimates, so one may have been missed. Unmeasured cells that seem to be only the host with a little of the guest weren't counted.", "The potentials depend on a compound of which our lists have no measured structure. If it isn't really so stable, the defect would usually cost less.", "Between the charges +1 and −1 this Ba's Bader charge changes by only 0.03 e, so the carriers that make that difference probably lie mostly on the host's atoms."], "on HSE06": ["Our DFT code then relaxed the perfect cell and four of the defect's structures in HSE06, on the same lattice. The perfect cell's atoms moved by up to 0.01 Å, which gained 0.02 eV, and the defect's structures were given the same moves beforehand. The valence-band top and the gap of 3.06 eV are HSE06's by our DFT code for the crystal's own cell, whose atoms were relaxed likewise, but on a k-mesh and with its symmetry kept. That widened the gap by 0.03 eV.", "At each structure's end our DFT code searched for a lower electronic state, with the net spin free. The atoms were held in that search, so it can miss a state that is lower only once they have moved. For the states that count it found none more than 0.03 eV lower.", "With r²SCAN, VASP also relaxed the states that are stable or nearly so in a larger supercell, of 175 atoms whose images lie 12.8 Å apart, and corrected them likewise. That changed their energies by −0.17 eV at +1, +0.19 eV at 0 and −0.20 eV at −1. HSE06 wasn't run in that cell, and its energies at those charges are given the same changes. A still larger cell might move a level by up to as much again, either way. Any other charge takes the change of the nearest one that was repeated without a trapped carrier. Where its own hole is spread and not trapped, that state takes the change of the one without it.", "As the Fermi level rises through the gap, the defect's charge goes from +1 to −1. (+1/−1) lies 0.82 eV above the valence-band top and 2.24 eV below the conduction-band bottom. It takes more than one electron at once (negative U), and there the charge 0 lies 0.48 eV higher.", "Counting from the valence-band top, the study from r²SCAN's energies, in HSE06's gap of 3.03 eV on r²SCAN's structure, has (+1/0) at 0.59 eV; (0/−1) at 0.74 eV. That study's energy at a charge of 0 isn't plain r²SCAN's, whose self-interaction tends to spread a carrier. The trapped hole's energy is taken from its orbital, as calculated in the same structure without that carrier.", "At a charge of −1, it has 6 O at 2.46 to 2.60 Å, where In had 6 O at 2.18 Å, and lies 0.4 Å off the site.", "The defect's own relaxation in HSE06 gained 0.09 eV at +1, 0.04 eV at 0 and 0.05 eV at −1. With self-interaction taken out, the study in r²SCAN traps a hole 0.74 eV from the valence-band top, at a charge of 0. Methods can differ by half an eV or more on such a carrier, even on one structure.", "The following capture's numbers are only for information, and aren't settled, since one of its two states isn't counted as stable. At a charge of 0 the defect can capture an electron from the conduction-band bottom, which frees 2.72 eV. The atoms then move, by 2.6 amu^½ Å in mass-weighted distance, and give 0.86 eV to phonons, so the emission peaks at 1.86 eV. Of that relaxation, 0.30 eV is the correction for the cell's size, mostly for the ions' polarisation beyond it. The motion and its forces are only those within the cell. By the forces that set off that motion, the phonons' mean energy is 44 meV, and so the Huang–Rhys factor is 20. That makes the band 0.46 eV wide at half its height in the cold, and 0.55 eV at 300 K. The two states' parabolas cross 1.0 eV up, which is the classical barrier to capture without light. Any error in HSE06's gap passes into these energies. This capture is at the level (0/−1), 0.34 eV above the valence-band top and 2.72 eV below the conduction-band bottom. That isn't among the levels above, since the state at a charge of 0 misses being stable by 0.48 eV where it comes nearest. In that state, with one unpaired electron and 69% of the atoms' spin on one O, it has 6 O at 2.41 to 2.57 Å, where In had 6 O at 2.18 Å, and lies 0.4 Å off the site.", "HSE06 often makes so wide a gap too narrow, by a few tenths of an eV or, in the widest, by over 2 eV, so levels may lie further from one edge or both than is given, and one just inside the true gap may be missed."], "on DD-RSH-CAM": ["Our DFT code then relaxed the perfect cell and four of the defect's structures in DD-RSH-CAM, on the same lattice. The perfect cell's atoms moved by up to 0.02 Å, which gained 0.06 eV, and the defect's structures were given the same moves beforehand. The valence-band top and the gap of 4.49 eV are DD-RSH-CAM's by our DFT code for the crystal's own cell, whose atoms were relaxed likewise, but on a k-mesh and with its symmetry kept. That widened the gap by 0.06 eV. DD-RSH-CAM's share of exact exchange falls from 100% at short range to 24% at long range, which is the inverse of the crystal's electronic permittivity, and is half way between at 0.3 Å.", "At each structure's end our DFT code searched for a lower electronic state, with the net spin free. The atoms were held in that search, so it can miss a state that is lower only once they have moved. For the states that count it found none more than 0.03 eV lower.", "With r²SCAN, VASP also relaxed the states that are stable or nearly so in a larger supercell, of 175 atoms whose images lie 12.8 Å apart, and corrected them likewise. That changed their energies by −0.17 eV at +1, +0.19 eV at 0 and −0.20 eV at −1. DD-RSH-CAM wasn't run in that cell, and its energies at those charges are given the same changes. A still larger cell might move a level by up to as much again, either way. Any other charge takes the change of the nearest one that was repeated without a trapped carrier. Where its own hole is spread and not trapped, that state takes the change of the one without it.", "As the Fermi level rises through the gap, the defect's charge goes from +1 to −1. (+1/−1) lies 1.94 eV above the valence-band top and 2.54 eV below the conduction-band bottom. It takes more than one electron at once (negative U), and there the charge 0 lies 0.31 eV higher.", "Counting from the valence-band top, the study from r²SCAN's energies, in HSE06's gap of 3.0 eV, has (+1/0) at 0.59 eV; (0/−1) at 0.74 eV. That puts (+1/0) 2.44 eV and (0/−1) 2.28 eV below HSE06's conduction-band bottom. That study's energy at a charge of 0 isn't plain r²SCAN's, whose self-interaction tends to spread a carrier. The trapped hole's energy is taken from its orbital, as calculated in the same structure without that carrier.", "At a charge of −1, it has 6 O at 2.47 to 2.59 Å, where In had 6 O at 2.18 Å, and lies 0.3 Å off the site.", "The defect's own relaxation in DD-RSH-CAM gained 0.20 eV at +1, 0.42 eV at 0 and 0.08 eV at −1. With self-interaction taken out, the study in r²SCAN traps a hole 0.74 eV from the valence-band top, at a charge of 0. Methods can differ by half an eV or more on such a carrier, even on one structure.", "The following capture's numbers are only for information, and aren't settled, since one of its two states isn't counted as stable. At a charge of 0 the defect can capture an electron from the conduction-band bottom, which frees 2.86 eV. The atoms then move, by 3.0 amu^½ Å in mass-weighted distance, and give 1.08 eV to phonons, so the emission peaks at 1.77 eV. Of that relaxation, 0.31 eV is the correction for the cell's size, mostly for the ions' polarisation beyond it. The motion and its forces are only those within the cell. By the forces that set off that motion, the phonons' mean energy is 44 meV, and so the Huang–Rhys factor is 24. That makes the band 0.51 eV wide at half its height in the cold, and 0.62 eV at 300 K. The two states' parabolas cross 0.73 eV up, which is the classical barrier to capture without light. Any error in DD-RSH-CAM's gap passes into these energies. This capture is at the level (0/−1), 1.63 eV above the valence-band top and 2.86 eV below the conduction-band bottom. That isn't among the levels above, since the state at a charge of 0 misses being stable by 0.31 eV where it comes nearest. In that state, with one unpaired electron and 84% of the atoms' spin on one O, it has 6 O at 2.46 to 2.56 Å, where In had 6 O at 2.18 Å, and lies 0.3 Å off the site.", "In our tests on oxides of Zn, Cd or main-group metals, DD-RSH-CAM's gap was usually wider than the measured one, in nine of them by 0.7 eV on average. So this gap may be too wide, and levels may lie nearer one edge or both than is given."]}, "run_times": ["HSE06 single point, with a search for lower states, in our DFT code (63 atoms): 171 s on 8 vCPUs (AMD EPYC).", "HSE06 relaxation, with a search for lower states, in our DFT code, 2 runs (63 atoms): 124 to 380 s each on 8 vCPUs (AMD EPYC, Intel Xeon).", "HSE06 band edges of the host in our DFT code (7 atoms): 11 s on 16 vCPUs (AMD EPYC).", "HSE06 relaxation of the host's own cell in our DFT code (7 atoms): 36 s on 8 vCPUs (AMD EPYC).", "HSE06 band edges of the host in our DFT code (7 atoms): 19 s on 8 vCPUs (AMD EPYC).", "HSE06 relaxation, with a search for lower states, in our DFT code, 2 runs (63 atoms): 22 s each on one H200.", "HSE06 relaxation, with a search for lower states, in our DFT code (63 atoms): 34 s on one H100.", "DD-RSH-CAM single point, with a search for lower states, in our DFT code (63 atoms): 296 s on 8 vCPUs (AMD EPYC).", "DD-RSH-CAM relaxation, with a search for lower states, in our DFT code, 2 runs (63 atoms): 214 to 656 s each on 8 vCPUs (AMD EPYC, Intel Xeon).", "DD-RSH-CAM band edges of the host in our DFT code (7 atoms): 19 s on 16 vCPUs (AMD EPYC).", "DD-RSH-CAM relaxation of the host's own cell in our DFT code (7 atoms): 60 s on 8 vCPUs (AMD EPYC).", "DD-RSH-CAM band edges of the host in our DFT code (7 atoms): 63 s on 8 vCPUs (Intel Xeon).", "DD-RSH-CAM relaxation, with a search for lower states, in our DFT code, 3 runs (63 atoms): 22 to 37 s each on one H200.", "HSE06 single point, with a search for lower states, in our DFT code (63 atoms): 10 s on one H200.", "DD-RSH-CAM single point, with a search for lower states, in our DFT code (63 atoms): 14 s on one H200.", "HSE06 single point of a reference in our DFT code, 2 runs (1 atoms): 19 to 26 s each on 8 vCPUs (AMD EPYC).", "r²SCAN single point, with a search for lower states, in our DFT code, 4 runs (63 atoms): 30 to 64 s each on 8 vCPUs (AMD EPYC, Intel Xeon).", "r²SCAN single point of a reference in our DFT code, 2 runs (1 atoms): 2 to 4 s each on 8 vCPUs (AMD EPYC)."]}